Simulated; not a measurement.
{"formula": "ZrNi8Zn3", "space_group": "P3m1", "property": "Bader charges", "method": {"name": "r²SCAN, with Bader's analysis of the density", "program": "our DFT code", "known_error": "In our tests on over 100 crystals, our DFT code's and VASP's mean charges of an element differed by 0.01 e in the median, and by about 0.3 e at most, in perchlorates, where our DFT code's match a calculation with all the electrons."}, "notes": ["Sites are numbered by element in the order of the structure's list, and are given only where an element's atoms differ by 0.05 e or more.", "A Bader charge is not an oxidation state: in a salt it's usually smaller, and in an alloy it also counts how the atoms share the space.", "Our own script averages the atoms' charges, and gives any maximum of the density on a bond between two like atoms of a non-metal or metalloid to those atoms.", "Electrons between the atoms, as in an electride, count as an atom's unless the density has a maximum there."], "caution": "The crystal's structure or ground state is in some doubt; see the notes after the results.", "structure": {"cell": {"a": 4.705, "c": 7.664}, "sites": [["Zr", "1a", 0, 0, 0], ["Ni", "1b", "1/3", "2/3", 0.0745], ["Ni", "1b", "1/3", "2/3", 0.5748], ["Ni", "3d", 0.1647, 0.8353, 0.3256], ["Ni", "3d", 0.5027, 0.4973, 0.8205], ["Zn", "1a", 0, 0, 0.6205], ["Zn", "1c", "2/3", "1/3", 0.1563], ["Zn", "1c", "2/3", "1/3", 0.5165]], "relaxed_in": "r²SCAN", "starting_structure": "a calculated one from the Alexandria database"}, "values": {"mean_charges_e": {"Zr": 1.64, "Ni": -0.33, "Zn": 0.33}, "charges_of_unlike_sites_e": {"Ni1": -0.37, "Ni2": -0.17, "Ni3": -0.31, "Ni4": -0.39, "Zn1": 0.32, "Zn2": 0.25, "Zn3": 0.43}, "mean_basin_volumes_Å3": {"Zr": 12.8, "Ni": 12.1, "Zn": 12.4}}, "ground_state": {"method": "r²SCAN", "program": "our DFT code", "energy_above_hull_meV_per_atom": 103, "magnetic_order": "ferromagnetic", "kind_of_order_is_decided_in_this_method": false}, "notes_on_the_results": {"notes": ["The remaining notes are on the crystal's structure and ground state.", "The magnetic order is undecided, since the lowest states are too close to rank with confidence. DFT often gives a metal weak moments that the real one lacks, so this one's may not be real."]}, "run_times": {"this_property": ["Our DFT code, r²SCAN single point with Bader charges (12 atoms, 756 k-points, spin-polarised): 34 s on 16 vCPUs (AMD EPYC)."]}}